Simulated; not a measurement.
{"formula": "Tl6VBr8", "space_group": "Fm-3m", "property": "magnetic ground state among collinear orders", "method": {"name": "r²SCAN+U+rVV10 (U = 1 eV on V)", "program": "dft", "known_error": "On oxides and halides with a U in our tests, it told rightly whether a magnet has a net moment or is an antiferromagnet in 158 of 184, missed measured ordered moments by 0.3 μB on average, and gave an order to 10 of 11 that really have none. Its competing phases and elements may have used any of our builds. Put on one zero, their energies agreed within 0.13 meV per atom in nine of ten, but about one magnetic run in fifty ended in another state."}, "notes": ["The moments are spins alone, and a site's is that within a sphere whose radius is about 0.4 of its atom's shortest bond.", "The values with spin–orbit coupling rest on a further run, with no atom moved and the spins started along c. All the others leave it out.", "In our tests on five chlorides and bromides, the gap in r²SCAN with a U was up to 1.5 eV too narrow.", "With spin–orbit coupling a gap in r²SCAN+U+rVV10 is usually too narrow, so it needn't be nearer the real one than the gap without."], "caution": "Some of these results are doubtful; see the notes after them.", "structure": {"cell": {"a": 13.04}, "sites": [["Tl", "24d", 0, 0.25, 0.25], ["V", "4a", 0, 0, 0], ["Br", "8c", 0.25, 0.25, 0.25], ["Br", "24e", 0.2071, 0, 0]], "relaxed_in": "r²SCAN+U+rVV10 (U = 1 eV on V)", "starting_structure": "a calculated one, made by putting other elements into a structure from the Materials Project or the Crystallography Open Database and relaxing it with the learned potential PET-OMat"}, "values": {"magnetic_order": "antiferromagnetic", "kind_of_order_is_decided_in_this_method": false, "net_moment_μB_per_formula_unit": 0.0, "site_moments_μB": {"V": [2.62, -2.62]}, "with_spin_orbit": {"sizes_of_spin_moments_μB": {"V": 2.62}}, "without_it_on_the_same_k_points": {"sizes_of_spin_moments_μB": {"V": 2.62}}, "list_of_orders": [{"order": "the ground state's order (spins opposed in 2/3 of the V–V pairs at 9.22 Å)", "energy_meV_per_magnetic_atom": -0.4}, {"order": "spins opposed in half of the V–V pairs at 9.22 Å", "energy_meV_per_magnetic_atom": -0.4}, {"order": "parallel spins", "energy_meV_per_magnetic_atom": 0}, {"order": "no moments", "energy_meV_per_magnetic_atom": 3543}]}, "ground_state": {"method": "r²SCAN+U+rVV10", "program": "dft", "energy_above_hull_meV_per_atom": 61}, "notes_on_the_results": {"notes": ["By their coarse meshes of k-points, the list's energies can be several meV off.", "The magnetic order is undecided, since the lowest states are too close to rank with confidence. One of them has a net moment of 3.0 μB per formula unit, and the values are for another. Spins are opposed in 2/3 of the V–V pairs at 9.22 Å and in none at 13.04 Å. The spins form alternating (100) layers, 6.5 Å apart. With its spins parallel, the net moment is 3.00 μB per formula unit, which counts the spin outside the spheres too. The spins lie 9.2 Å or more apart and hardly couple, so they would be paramagnetic at all but the lowest temperatures.", "This is the lowest state found from four collinear starts. The list's distances and energies, per V, are from rougher runs with fewer k-points, on the structure relaxed from parallel spins. With the full k-points, and relaxed only where that promised a gain, this state lies 0.4 meV per V below parallel spins. Relaxing this order promised next to no gain, so its structure is the one to which the parallel start relaxed. The gap depends on the order: in r²SCAN+U+rVV10 and on the same k-points, another state, with a net moment of 3.0 μB per formula unit, has a gap that is 0.05 eV narrower. In the rougher runs, an opposed order at −0.4 meV per V has a gap in r²SCAN+U+rVV10 that is 0.15 eV wider than parallel spins'. In the list, the state at +3543 is a metal.", "The ground state's band edges weren't searched for again with spin–orbit coupling, so its gap with that may be too wide."]}}